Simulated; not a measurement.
{"formula": "CrPd4Au", "space_group": "C2/m", "property": "altermagnetism and spin splitting", "method": {"name": "r²SCAN", "program": "dft", "known_error": "Its classing of a given order agreed with a second analysis for all 137 antiferromagnets in our tests, so it is as sure as the calculated order and structure."}, "notes": ["In the calculated order, spins are opposed in half of the Cr–Cr pairs at 4.80 Å and in all at 4.83 Å. The real crystal's pattern can be another.", "The values leave out spin–orbit coupling.", "The remaining notes are on the crystal's structure and ground state.", "r²SCAN puts the magnetic metals Cr, Fe and Co too low in energy beside many of their compounds, so one that has been made can seem unstable, most of all where that element is among its competing phases.", "r²SCAN can give a metal moments that are too large, or that the real one lacks, and can choose the wrong order."], "values": {"is_altermagnet": false, "largest_spin_moment_within_a_sphere_μB": 3.43}, "structure": {"cell": {"a": 4.805, "b": 8.383, "c": 4.797, "beta": 108.63}, "sites": [["Cr", "2a", 0, 0, 0], ["Pd", "4g", 0, 0.3329, 0], ["Pd", "4h", 0, 0.1648, 0.5], ["Au", "2d", 0, 0.5, 0.5]], "relaxed_in": "r²SCAN", "starting_structure": "a calculated one from the Alexandria database"}, "ground_state": {"method": "r²SCAN", "program": "dft", "energy_above_hull_meV_per_atom": 22, "magnetic_order": "antiferromagnetic"}, "notes_on_the_results": {"notes": ["It isn't an altermagnet, since a translation takes one spin's atoms to the other's, which makes the two spins' bands the same at every k-point. None of the orders that were searched is one."]}}